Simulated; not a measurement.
{"formula": "Sc2Co3Ge5", "space_group": "Cmc2_1", "property": "relaxed structure and formation energy", "method": {"name": "r²SCAN", "program": "dft", "known_error": "On alloys and other crystals with few anions or none in our tests, it missed measured formation enthalpies by 0.05 eV per atom and volumes by 1.5% on average. Its competing phases and elements may have used any of our builds. Put on one zero, their energies agreed within 0.13 meV per atom in nine of ten, but about one magnetic run in fifty ended in another state."}, "notes": ["A learned potential took the relaxation's first steps, and DFT finished it. No distortion of lower symmetry was looked for, except any that an order of spins or orbitals brings, so the crystal may be unstable against one.", "The hull is built from a list of measured and predicted phases of these elements, in the same method. Most of those were relaxed by a learned potential and then loosely by DFT, which in a few left the potential's cell as it was.", "In our tests the cohesive energies of 22 transition metals missed by 0.4 eV per atom on average, and a compound carries its elements' errors in proportion.", "The states at the Fermi level are averaged over about 0.1 eV.", "A label such as Sc1 counts that element's sites, in the structure's order.", "The formation energy is relative to hcp Sc (ferromagnetic in r²SCAN, unlike the real metal; the moments lower that metal by about 40 meV per Sc atom), ferromagnetic fcc Co (lower in r²SCAN than its usual form) and diamond Ge.", "r²SCAN puts the magnetic metals Cr, Fe and Co too low in energy beside many of their compounds, so one that has been made can seem unstable, most of all where that element is among its competing phases. In our tests, the formation energies of CoSb, Co₂P, Zr₂Co, HfCo₂, FeGe, FeSi and Cr₃Si lay about 0.1 to 0.2 eV per atom above measured ones, but those of Pt's alloys with Cr or Fe (CrPt₃, FePt, FePt₃ and Fe₃Pt) lay about as far below."], "caution": "Some of these results are doubtful; see the notes after them.", "values": {"formation_energy_eV_per_atom": -0.423, "energy_above_hull_meV_per_atom": 22, "cohesive_energy_eV_per_atom": 4.59, "band_gap_eV": 0.0, "states_at_fermi_level_per_eV_per_atom": 0.45, "unenhanced_sommerfeld_coefficient_mJ_per_K2_per_mol_of_atoms": 1.06, "density_g_per_cm3": 7.09, "volume_Å3_per_atom": 14.75, "magnetic_order": "none", "dimensions_of_bonding": 3, "is_polar": true, "nearest_neighbours_Å": {"Co–Ge": 2.28, "Sc–Co": 2.58, "Sc–Ge": 2.76}, "neighbours": {"Sc1": "5 Co (1 at 2.58, 2 at 2.75 and 2 at 2.99 Å), 8 Ge at 2.76 to 2.96 Å and 2 Sc at 3.40 Å [1 more Co at 3.39 Å]", "Sc2": "9 Ge at 2.78 to 3.20 Å and 5 Co (2 at 2.99, 1 at 3.13 and 2 at 3.16 Å)", "Co1": "6 Ge at 2.34 to 2.54 Å and 3 Sc (1 at 2.58 and 2 at 2.99 Å)", "Co2": "7 Ge at 2.39 to 2.52 Å and 2 Sc at 3.16 Å", "Co3": "5 Ge at 2.28 to 2.48 Å and 5 Sc (2 at 2.75, 2 at 2.99 and 1 at 3.13 Å)", "Ge1": "3 Co (2 at 2.28 and 1 at 2.37 Å), 4 Sc (2 at 2.78, 1 at 2.91 and 1 at 2.92 Å) and 3 Ge (1 at 2.91 and 2 at 2.96 Å)", "Ge2": "4 Co (1 at 2.34, 2 at 2.43 and 1 at 2.52 Å), 5 Ge (1 at 2.76, 2 at 2.79 and 2 at 3.12 Å) and 3 Sc (2 at 2.84 and 1 at 3.12 Å)", "Ge3": "3 Co (2 at 2.39 and 1 at 2.44 Å), 4 Ge (1 at 2.76, 2 at 2.79 and 1 at 2.91 Å) and 3 Sc (2 at 2.79 and 1 at 3.04 Å)", "Ge4": "4 Co (1 at 2.41, 1 at 2.44 and 2 at 2.54 Å), 1 Ge at 2.64 Å and 2 Sc at 2.95 Å", "Ge5": "4 Co (1 at 2.43, 2 at 2.45 and 1 at 2.48 Å), 1 Ge at 2.64 Å and 5 Sc (2 at 2.76, 2 at 2.96 and 1 at 3.20 Å) [2 more Ge at 2.96 Å]"}, "shortest_distances_of_other_pairs_Å": {"Co–Co": 3.72}, "lowest_mixture_of_other_formulas": [{"formula": "Sc4Co7Ge6", "space_group": "Im-3m", "share_of_atoms": 0.567, "formation_energy_eV_per_atom": -0.536, "structure_is_from": "the Materials Project"}, {"formula": "Sc4Co4Ge7", "space_group": "I4/mmm", "share_of_atoms": 0.25, "formation_energy_eV_per_atom": -0.565, "structure_is_from": "the Materials Project"}, {"formula": "Ge", "share_of_atoms": 0.183}], "energy_above_that_mixture_meV_per_atom": 22}, "structure": {"cell": {"a": 3.915, "b": 23.398, "c": 6.439}, "sites": [["Sc", "4a", 0, 0.0234, 0], ["Sc", "4a", 0, 0.3264, 0.0153], ["Co", "4a", 0, 0.1062, 0.265], ["Co", "4a", 0, 0.2797, 0.5021], ["Co", "4a", 0, 0.4476, 0.2192], ["Ge", "4a", 0, 0.0957, 0.6308], ["Ge", "4a", 0, 0.2053, 0.2181], ["Ge", "4a", 0, 0.212, 0.7902], ["Ge", "4a", 0, 0.3826, 0.5158], ["Ge", "4a", 0, 0.4536, 0.8354]], "relaxed_in": "r²SCAN", "before_relaxation": {"source": "a calculated one from the Alexandria database", "space_group": "Cmc2_1", "cell": {"a": 3.949, "b": 23.581, "c": 6.483}, "sites": [["Sc", "4a", 0, 0.0229, 0], ["Sc", "4a", 0, 0.3265, 0.0105], ["Co", "4a", 0, 0.1058, 0.264], ["Co", "4a", 0, 0.279, 0.499], ["Co", "4a", 0, 0.448, 0.2192], ["Ge", "4a", 0, 0.0961, 0.6319], ["Ge", "4a", 0, 0.2051, 0.2163], ["Ge", "4a", 0, 0.211, 0.7863], ["Ge", "4a", 0, 0.3821, 0.5129], ["Ge", "4a", 0, 0.4537, 0.8347]]}}, "notes_on_the_results": {"notes": ["Another structure of this formula, one built by analogy with a form of Y₂Co₃Ge₅, in space group C2/c, lies 7 meV per atom below the crystal. That structure has a formation energy of −0.430 eV per atom and 15.0 Å³ per atom, and is listed with 20 atoms in its primitive cell. On its own mesh of k-points, that structure's gap is zero in r²SCAN.", "The relaxed crystal is itself among the listed phases, one from Alexandria.", "No lower state came from starting with parallel or opposed spins."]}, "run_times": {"relaxation_and_ground_state": ["The learned potential PET-OMat, first guess at the structure, which DFT may not use (20 atoms): 10 s on 4 vCPUs (AMD EPYC).", "r²SCAN single point, 11 runs: from 32 s (20 atoms, 120 k-points, light settings) to 4.5 min (40 atoms, 60 k-points, spin-polarised, light settings) on 4 vCPUs, summing to 27 min.", "r²SCAN relaxation (20 atoms, 120 k-points, 5 steps): 66 s on 4 vCPUs (Intel Xeon 6975P-C).", "r²SCAN single point with band energies (20 atoms, 144 k-points, bands at 174 k-points): 4.4 min on 4 vCPUs (Intel Xeon Platinum 8488C).", "Together these used 2.2 vCPU-hours."]}}